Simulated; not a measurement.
{"formula": "SrZn2As2", "space_group": "P-3m1", "property": "infrared spectrum", "method": {"name": "r²SCAN, from the harmonic vibrations at Γ and the Born charges", "program": "dft", "known_error": "In our tests of r²SCAN on 200 measured infrared and Raman lines of 41 crystals, half of the frequencies were within 1.6% and nine in ten within 7%, soft ones worst, but no intensity was compared with a measurement."}, "notes": ["By symmetry, the optical modes are 2A1g + 2Eg, seen in Raman spectra alone; and 2A2u + 2Eu, seen in infrared spectra alone.", "The lines are at their harmonic, transverse frequencies. Stability away from Γ wasn't calculated. Intensities are areas, averaged over directions and for a mole of the formula as it's written. A relative one has the largest as 100, and is null where symmetry forbids the line. Brackets give the direction of the field that is absorbed. Only the main shares of the kinetic energy are given. A line with no motion named may still stretch bonds."], "caution": "The crystal's structure or ground state is in some doubt; see the notes after the results.", "structure": {"cell": {"a": 4.214, "c": 7.271}, "sites": [["Sr", "1a", 0, 0, 0], ["Zn", "2d", "1/3", "2/3", 0.3713], ["As", "2d", "1/3", "2/3", 0.7278]], "relaxed_in": "r²SCAN", "starting_structure": "a calculated one from the Materials Project"}, "values": {"infrared_active_lines": 4, "strongest_line_cm-1": 185, "its_intensity_km_per_mol": 853, "total_intensity_km_per_mol": 1375, "highest_polar_longitudinal_frequency_cm-1": 228, "lines": [{"frequency_cm-1": 66, "symmetry": "Eg", "relative_intensity": null, "raman_active": true, "kinetic_energy": "Zn 52%, As 48%"}, {"frequency_cm-1": 109, "symmetry": "Eu (⊥ c)", "relative_intensity": 3, "raman_active": false, "kinetic_energy": "Sr 72%, Zn 24%"}, {"frequency_cm-1": 123, "symmetry": "A1g", "relative_intensity": null, "raman_active": true, "kinetic_energy": "Zn 93%"}, {"frequency_cm-1": 144, "symmetry": "A2u (∥ c)", "relative_intensity": 49, "raman_active": false, "kinetic_energy": "Sr 59%, As 41%"}, {"frequency_cm-1": 183, "symmetry": "A2u (∥ c)", "relative_intensity": 9, "raman_active": false, "kinetic_energy": "Zn 64%, As 18%, Sr 18%", "motion": "stretches Zn–As"}, {"frequency_cm-1": 185, "symmetry": "Eu (⊥ c)", "relative_intensity": 100, "raman_active": false, "kinetic_energy": "As 56%, Zn 40%", "motion": "stretches Zn–As"}, {"frequency_cm-1": 188, "symmetry": "A1g", "relative_intensity": null, "raman_active": true, "kinetic_energy": "As 93%"}, {"frequency_cm-1": 193, "symmetry": "Eg", "relative_intensity": null, "raman_active": true, "kinetic_energy": "As 52%, Zn 48%", "motion": "stretches Zn–As"}]}, "ground_state": {"method": "r²SCAN", "program": "dft", "energy_above_hull_meV_per_atom": 0, "magnetic_order": "none"}, "notes_on_the_results": {"notes": ["The Born charges, as means over directions and each element's atoms, are 2.64 for Sr, 1.88 for Zn and −3.20 for As.", "The remaining notes are on the crystal's structure and ground state.", "Learned potentials relaxed some other structures of this formula and put them higher, and DFT didn't calculate them, so one may still be lower.", "At its size, the gap in r²SCAN is typically 20 to 40% too narrow, by our tests, and can be under half the real one."]}, "run_times": {"this_property": ["r²SCAN DFPT Γ-point phonons, permittivity and Born charges with their ground state (5 atoms, 375 k-points, 375-point k-mesh for the density and further k-points of its own for the field's response): 43 s on 16 vCPUs (AMD EPYC)."]}}